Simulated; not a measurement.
{"formula": "FeRuRhGa", "space_group": "F-43m", "property": "orbital make-up of the electronic states", "method": {"name": "r²SCAN, with Löwdin's projections of the states", "program": "our DFT code", "known_error": "In our tests on 61 crystals, our DFT code and VASP agreed within 0.05 eV on a centre and 1 point on a share nine times in ten, but another choice of orbitals often changes a share by 10 to 60% of itself, and typically moves a centre by 0.1 eV, or by 0.3 for an early metal's d and 0.7 for a metal's p."}, "notes": ["Our DFT code projects the states on free atoms' orbitals, made orthogonal by Löwdin's method, and our own script averages over energy, so counts and shares are approximate.", "A shell's centre is the mean energy of the middle 80% of its filled states, over all its element's atoms, and its marks are the means around their 10% and 90% points. Its count includes its share of the bonds, so a formally empty shell has one too.", "Energies are from the Fermi level, and states are counted down to −12 eV, or −17 for Ga 4s and Ga 4p. A shell may have gaps between its marks, so its centre is a mean and needn't be a level. Weight in a distant band can pull a mark far out, and the centre too.", "Densities of states are of both spins, and are converged to about 5%, except beside narrow peaks and in dips. Those at the Fermi level are averaged over about 0.1 eV, so beside a steep edge they take in its tail.", "The rest of the states lies in shells that aren't named, such as most elements' outer s, or in no orbital, as between the atoms. Most metals' empty p shells aren't projected on, so their neighbours' counts and shares take in part of that weight.", "The remaining notes are on the crystal's structure and ground state.", "r²SCAN can give a metal moments that are too large, or that the real one lacks, and can choose the wrong order."], "structure": {"cell": {"a": 5.97}, "sites": [["Fe", "4a", 0, 0, 0], ["Ru", "4c", 0.25, 0.25, 0.25], ["Rh", "4d", 0.75, 0.75, 0.75], ["Ga", "4b", 0.5, 0.5, 0.5]], "relaxed_in": "r²SCAN", "starting_structure": "a calculated one from the Alexandria database"}, "values": {"filled_shells": {"Fe 3d": {"electrons_per_atom": 6.4, "centre_eV": -3.48, "lower_mark_eV": -5.1, "upper_mark_eV": -1.2}, "Ru 4d": {"electrons_per_atom": 7.5, "centre_eV": -2.19, "lower_mark_eV": -4.9, "upper_mark_eV": -0.5}, "Rh 4d": {"electrons_per_atom": 8.4, "centre_eV": -2.76, "lower_mark_eV": -5.0, "upper_mark_eV": -0.8}, "Ga 4s": {"electrons_per_atom": 1.1, "centre_eV": -7.28, "lower_mark_eV": -8.8, "upper_mark_eV": -2.4}, "Ga 4p": {"electrons_per_atom": 2.3, "centre_eV": -3.75, "lower_mark_eV": -6.0, "upper_mark_eV": -1.2}}, "states_at_the_fermi_level_per_eV_per_atom": 0.38, "mean_states_per_eV_per_atom_in_ranges_from_the_fermi_level": {"−1.5 to 0 eV": 1.06, "−0.3 to 0 eV": 0.66, "0 to 0.3 eV": 0.29, "0 to 1.5 eV": 0.52}, "shares_at_the_fermi_level_percent": {"Ru 4d": 51, "Rh 4d": 25, "Fe 3d": 12, "Ga 4p": 6, "Ga 4s": 1, "the rest": 6}, "states_at_the_fermi_level_per_eV_per_atom_of_its_element": {"Fe 3d": 0.18, "Ru 4d": 0.77, "Rh 4d": 0.37, "Ga 4s": 0.023, "Ga 4p": 0.084}}, "ground_state": {"method": "r²SCAN", "program": "our DFT code", "energy_above_hull_meV_per_atom": 0, "magnetic_order": "ferromagnetic"}, "notes_on_the_results": {"notes": ["Within 1.5 eV of the Fermi level the density of states, per eV and atom and averaged over about 0.1 eV, is highest (1.79) at −1.40 eV. Within 1.5 eV of the Fermi level it is lowest (0.11) at +0.60 eV."]}, "run_times": {"this_property": ["Our DFT code, r²SCAN single point with density of states (4 atoms, 10×10×10 k-mesh, 19×19×19 k-mesh for the density of states, spin-polarised): 59 s on 4 vCPUs (Intel Xeon)."]}}